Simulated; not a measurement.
{"title": "Diffusion of Ti through Ta₂N, by Ta vacancies", "series": ["Guests in Ta₂N, on the Ta site", "Ti in conducting nitrides, on a metal's site"], "method": "Plane-wave PAW DFT in our DFT code, in a neutral periodic cell of the ideal crystal, of fixed size, at 0 K, with no zero-point energy or spin–orbit coupling. The learned potential PET-OMat-S 1.0 proposed starting structures, and gives none of the values. r²SCAN relaxed them with quicker settings: a 2×2×2 k-mesh, a smearing of 0.2 eV, coarser grids, larger cores for a host's late metals, and plane waves that fade out around 390 eV. r²SCAN's energies are single points at those structures, on a 6×6×6 mesh (interpolated from a coarser one) with that cutoff at 510 eV and a search for lower electronic and magnetic states, and are extrapolated from a smearing of 0.1 eV to none. PBEsol, RPBE and optB86b-vdW gave single points on the coarse mesh, with spin only where r²SCAN has moments and with those structures stretched to each one's own lattice, and take r²SCAN's correction for the mesh. HSE06 did likewise at r²SCAN's lattice, for r²SCAN's lowest form and highest saddle alone, though a hybrid on so coarse a mesh is unreliable in a conductor. Tantalum has 13 valence electrons.", "search": "The potential found 29 forms and tried 120 paths between them. r²SCAN then made 22 relaxations, screened the saddles that could matter by single points, and made 17 climbing-image elastic bands, from bent starts. No saddle's vibrations were calculated. The search allows one vacancy, within 5.5 Å of the guest, and at most one host atom on a wrong site, so it leaves out clusters of vacancies. This is diffusion through the perfect lattice, while in a real film grain boundaries are often much faster.", "definitions": "The migration barrier is the highest saddle of the lowest path found on which the guest can travel without end, over the defect's lowest form. The pair has to travel as a whole, so the vacancy must also get round the guest, or leave it and come back. A binding energy is positive where the two attract. The activation energies are the highest saddle over the lone guest on its site, with and without the cost of making the vacancy, and hold at low temperature while few guests are paired. But where a vacancy costs less than the binding energy, most guests on these sites are paired in equilibrium, so the one with equilibrium vacancies counts from the pair, and equals the migration barrier. Clusters aren't allowed for. A guest that prefers another sort of site has to pay that difference too. A removed host atom goes to a reservoir at either of two limits. Each is where the host meets that pure element (body-centred cubic Ta; N₂ gas) or, if that comes first, where the other element's vacancies cost nothing. Each method has its own limits, which are named as in r²SCAN. These are outer bounds, which ignore antisites, the host's other compounds and any that the guest would form. A relaxation volume is by how much the defect would swell the crystal at a fixed shape (which the bulk modulus also assumes), and directions are on the conventional cell's three axes.", "known_errors": "Against measurements, the main method's activation energies with equilibrium vacancies, taken at a pure element's chemical potential or midway between the two and not at these records' narrower limits, were 51% off on average (2.25 eV, and at worst 101% too high, for Mo in MoSi₂) for 10 cases in TiC, ZrC, NbC, NiAl, MoSi₂, TiSi₂, CoSi₂ and TiN, and 9 were too high. That misses our mark for the values. The other functionals erred alike. The cell's size and the search's limits explain a part. The rest, which wasn't tested, is probably that real samples are off stoichiometry, and diffuse by clusters of defects or along boundaries. So diffusion in a real film may be many decades faster. The barrier wasn't checked apart from the other terms. In tests, a final mesh 1.6 times as dense moved 9 barriers by 0.01 eV on average (0.4% of their size, and 0.03 eV at most), and 21 vacancies' formation energies by 0.03 eV on average (1.4% of their size, and 0.13 eV at most). Cells of twice the size moved 14 barriers by 0.09 eV on average (3.0% of their size, and 0.39 eV at most), and 12 vacancies' formation energies by 0.07 eV on average (2.3% of their size, and 0.29 eV at most). VASP in our DFT code's place moved 7 barriers by 0.01 eV on average (0.3% of their size, and 0.02 eV at most), and 4 vacancies' formation energies by 0.01 eV on average (0.3% of their size, and 0.02 eV at most). The search can miss a lower path or form. Of 53 routes that a test searched again, twice as hard and with other potentials, 4 ended with a saddle or a resting form over 0.1 eV lower, and 2 with one that much higher, by up to 23% of the barrier. Binding energies are less sure in proportion. The denser mesh moved 7 of them by 0.03 eV on average (9% of their size, and 0.06 eV at most), and the larger cells moved 10 by 0.04 eV (10%, and 0.14 eV at most).", "host": {"name": "Ta₂N", "structure": "ε-Fe₂N type, a hexagonal metal with half its octahedral holes filled", "space_group": "P-31m (162)", "r²SCAN lattice constants, Å": [5.29, 5.29, 4.931], "r²SCAN bulk modulus, GPa": 298, "supercell": "108 sites, at least 11.67 Å from their images", "formation energy, eV per atom": {"r²SCAN": -1.03, "PBEsol": -1.06, "RPBE": -0.78, "optB86b-vdW": -1.03}, "r²SCAN mean Bader charges, e": {"Ta": 0.93, "N": -1.86}, "r²SCAN chemical potentials, in eV from the pure elements'": {"Ta-rich": {"Ta": 0.0, "N": -3.09}, "N-rich": {"Ta": -1.54, "N": 0.0}}}, "values": {"migration barrier, eV": {"r²SCAN": 3.57, "PBEsol": 3.56, "RPBE": 3.38, "optB86b-vdW": 3.42, "HSE06": 3.63}, "vacancy's formation energy, eV": {"against pure Ta": {"r²SCAN": 2.55, "PBEsol": 2.77, "RPBE": 2.24, "optB86b-vdW": 2.67}, "Ta-rich": {"r²SCAN": 2.55, "PBEsol": 2.77, "RPBE": 2.24, "optB86b-vdW": 2.67}, "N-rich": {"r²SCAN": 1.0, "PBEsol": 1.18, "RPBE": 1.06, "optB86b-vdW": 1.12}}, "activation energy with equilibrium vacancies, eV": {"Ta-rich": {"r²SCAN": 6.12, "PBEsol": 6.33, "RPBE": 5.62, "optB86b-vdW": 6.09}, "N-rich": {"r²SCAN": 4.58, "PBEsol": 4.74, "RPBE": 4.45, "optB86b-vdW": 4.54}}, "binding energy of the lowest pair, eV": {"r²SCAN": -0.01, "PBEsol": 0.0, "RPBE": -0.01, "optB86b-vdW": 0.0}, "activation energy at a fixed concentration of vacancies, eV": {"r²SCAN": 3.57, "PBEsol": 3.56, "RPBE": 3.38, "optB86b-vdW": 3.42}, "r²SCAN binding energy of a pair 4.93 Å apart, eV": -0.01, "the path's highest hop that moves the guest": {"in which": "the guest moves 3.26 Å", "its top over the lowest pair, eV": {"r²SCAN": 3.57, "PBEsol": 3.56, "RPBE": 3.33, "optB86b-vdW": 3.42, "HSE06": 3.63}}, "directions": "That barrier is for travel within the (0 0 1) plane or any equivalent. A vacancy that goes further than 5.5 Å from the guest wasn't tried, and might open more directions at that barrier.", "migration barrier in all three dimensions (an upper bound), eV": {"r²SCAN": 4.17, "PBEsol": 4.14, "RPBE": 3.99, "optB86b-vdW": 4.01}, "agreement": "r²SCAN, PBEsol, RPBE and optB86b-vdW put the migration barrier from 3.38 to 3.57 eV, a spread of 5% of r²SCAN's value."}, "rates": {"about": "Each is log₁₀ of a rate in s⁻¹, as ν exp(−E/kT) with that functional's energy. ν is 5.8 THz, the frequency in a sine-shaped well of the limiting hop's r²SCAN height, length and mass. That leaves out the entropy and the number of equivalent hops, which can add two or more decades, and an error of 0.1 eV is 0.75 decades at 400 °C.", "one pair's passages over the highest saddle": {"100 °C": {"r²SCAN": -35.4, "PBEsol": -35.3, "RPBE": -32.8, "optB86b-vdW": -33.5}, "400 °C": {"r²SCAN": -13.9, "PBEsol": -13.9, "RPBE": -12.5, "optB86b-vdW": -12.9}, "800 °C": {"r²SCAN": -4.0, "PBEsol": -4.0, "RPBE": -3.1, "optB86b-vdW": -3.3}}}, "the lowest form, in r²SCAN": {"form": "The guest is on a site of Ta, 0.04 Å from its centre. Empty site: Ta (5.0 Å from the guest).", "guest's nearest atoms' distances, Å": {"N": [2.12, 2.12, 2.13]}, "guest's Bader charge, e": 1.34, "guest's Bader volume, Å³": 10.1, "guest's moment, μB": 0.0, "relaxation volume, Å³": -5.7, "atoms around the guest (x y z from it, Å)": "N -0.85 -1.52 -1.20; N -0.85 1.52 -1.20; N 1.74 0.00 1.23; Ta 0.83 -1.53 2.44; Ta 0.83 1.53 2.44; Ta -1.74 0.00 -2.45; Ta -2.60 1.53 0.07; Ta -2.60 -1.53 0.07; Ta 0.89 -1.53 -2.46; Ta 0.89 1.53 -2.46; Ta 2.65 1.52 0.04; Ta 2.65 -1.52 0.04; Ta 0.01 -3.06 0.03; Ta 0.01 3.06 0.03; Ta -1.73 0.00 2.58"}, "the highest saddle, in r²SCAN": {"on a hop in which": "the guest moves 3.26 Å", "guest's nearest atoms' distances, Å": {"N": [2.58, 2.58, 2.89, 2.89, 2.89, 2.89], "Ta": [2.68, 2.68, 2.68, 2.68]}, "guest's Bader charge, e": 0.99, "guest's Bader volume, Å³": 12.5, "guest's moment, μB": 0.0, "relaxation volume, Å³": -4.8, "atoms around the guest (x y z from it, Å)": "N 2.58 0.00 0.02; N -2.58 0.00 -0.02; Ta 1.80 -1.55 1.23; Ta 1.80 1.55 1.23; Ta -1.80 -1.55 -1.23; Ta -1.80 1.55 -1.23; N -0.01 -1.53 2.45; N -0.01 1.53 2.45; N 0.01 -1.53 -2.45; N 0.01 1.53 -2.45; Ta -0.85 -3.03 1.22; Ta 0.85 -3.03 -1.22; Ta -0.85 3.03 1.22; Ta 0.85 3.03 -1.22"}, "path": {"about": "Energies here are r²SCAN's with the quicker settings, over form A, which is the lowest with the final ones. These hops can be repeated without end, and each round advances the guest by 2.65 Å along [1 1 0] on average.", "forms": {"A": {"energy, eV": 0.0, "form": "The guest is on a site of Ta, 0.04 Å from its centre. Empty site: Ta (5.0 Å from the guest)."}, "B": {"energy, eV": 0.02, "form": "The guest is on a site of Ta, 0.01 Å from its centre. Empty site: Ta (5.3 Å from the guest)."}, "C": {"energy, eV": 0.13, "form": "The guest is on a site of Ta, 0.09 Å from its centre. Empty site: Ta (3.0 Å from the guest)."}, "D": {"energy, eV": 0.13, "form": "The guest is on a site of Ta, 0.04 Å from its centre. Empty site: Ta (3.0 Å from the guest)."}, "E": {"energy, eV": 0.03, "form": "The guest is on a site of Ta, 0.13 Å from its centre. Empty site: Ta (3.1 Å from the guest)."}, "F": {"energy, eV": 0.2, "form": "The guest is on a site of Ta, 0.06 Å from its centre. Empty site: Ta (2.9 Å from the guest)."}}, "hops": [{"from": "B", "to": "C", "in which": "an atom of Ta moves 2.84 Å", "top, eV": 3.3}, {"from": "C", "to": "D", "in which": "the guest moves 2.98 Å", "top, eV": 2.98}, {"from": "D", "to": "E", "in which": "an atom of Ta moves 2.85 Å", "top, eV": 3.08}, {"from": "E", "to": "F", "in which": "an atom of Ta moves 3.0 Å", "top, eV": 3.54}, {"from": "F", "to": "F", "in which": "the guest moves 2.88 Å", "top, eV": 2.58}, {"from": "F", "to": "E", "in which": "an atom of Ta moves 3.0 Å", "top, eV": 3.54}, {"from": "E", "to": "E", "in which": "the guest moves 3.26 Å", "top, eV": 3.53}, {"from": "E", "to": "D", "in which": "an atom of Ta moves 2.85 Å", "top, eV": 3.08}, {"from": "D", "to": "C", "in which": "the guest moves 2.98 Å", "top, eV": 2.98}, {"from": "C", "to": "B", "in which": "an atom of Ta moves 2.84 Å", "top, eV": 3.3}]}, "run_times": ["r²SCAN relaxation of the perfect supercell, in our DFT code (108 atoms): 62 s on 16 vCPUs (AMD EPYC).", "r²SCAN single points at the full cutoff, on the fine mesh with a search for lower electronic states, and on the coarse mesh, in our DFT code, 10 runs (107 to 108 atoms): 356 to 999 s each on 32 vCPUs (AMD EPYC, Intel Xeon).", "single points in PBEsol, RPBE, optB86b-vdW, in our DFT code, 4 runs (107 to 108 atoms): 112 to 913 s each on 8 vCPUs (AMD EPYC, Intel Xeon).", "relaxations of a reference crystal or molecule in each functional, in our DFT code, 8 runs (1 to 9 atoms): 5 to 60 s each on 8 vCPUs (AMD EPYC).", "a search for forms and paths with the learned potential PET-OMat-S 1.0, which only proposes structures (107 atoms): 1,278 s on 8 vCPUs (AMD EPYC).", "a stretch of the search for the lowest path, which is many r²SCAN relaxations and elastic bands, in our DFT code, 4 runs (107 atoms): 3 to 3,184 s each on 16 vCPUs (AMD EPYC, Intel Xeon).", "single points in HSE06, in our DFT code (107 atoms): 8,066 s on 16 vCPUs (Intel Xeon).", "a search for single sites' forms with the learned potential PET-OMat-S 1.0, which only proposes structures, 2 runs (107 to 108 atoms): 95 to 506 s each on 4 vCPUs (AMD EPYC).", "r²SCAN relaxations of one site, in our DFT code, 2 runs (107 to 108 atoms): 225 to 264 s each on 8 vCPUs (AMD EPYC)."]}